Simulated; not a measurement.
{"formula": "K2MnSnTe4", "space_group": "I-42m", "property": "magnetic ground state among collinear orders", "method": {"name": "r²SCAN+rVV10", "program": "dft", "known_error": "On insulators without a U in our tests, it told rightly whether a magnet has a net moment or is an antiferromagnet in 124 of 135, missed measured ordered moments by 0.4 μB on average, and gave an order to 9 of 22 that really have none. Its competing phases and elements may have used any of our builds. Put on one zero, their energies agreed within 0.13 meV per atom in nine of ten, but about one magnetic run in fifty ended in another state."}, "notes": ["The moments are spins alone, and a site's is that within a sphere whose radius is about 0.4 of its atom's shortest bond.", "The values with spin–orbit coupling rest on a further run, with no atom moved and the spins started along c. All the others leave it out.", "Without a U, the gap in r²SCAN+rVV10 of a compound with moments on an open d shell can be several times too narrow.", "With spin–orbit coupling a gap in r²SCAN+rVV10 is usually too narrow, so it needn't be nearer the real one than the gap without."], "caution": "Some of these results are doubtful; see the notes after them.", "structure": {"cell": {"a": 8.593, "c": 7.195}, "sites": [["K", "4c", 0, 0.5, 0], ["Mn", "2a", 0, 0, 0], ["Sn", "2b", 0, 0, 0.5], ["Te", "8i", 0.1743, 0.1743, 0.2512]], "relaxed_in": "r²SCAN+rVV10", "starting_structure": "a calculated one, made by putting other elements into a structure from the Materials Project or the Crystallography Open Database and relaxing it with the learned potential PET-OMat"}, "values": {"magnetic_order": "antiferromagnetic", "kind_of_order_is_decided_in_this_method": true, "net_moment_μB_per_formula_unit": 0.0, "site_moments_μB": {"Mn": [4.43, -4.43]}, "with_spin_orbit": {"sizes_of_spin_moments_μB": {"Mn": 4.43}}, "without_it_on_the_same_k_points": {"sizes_of_spin_moments_μB": {"Mn": 4.43}}, "list_of_orders": [{"order": "the ground state's order (spins opposed in half of the Mn–Mn pairs at 7.06 Å and all at 7.19 Å)", "energy_meV_per_magnetic_atom": -11.4}, {"order": "spins opposed in all of the Mn–Mn pairs at 7.06 Å and none at 7.19 Å", "energy_meV_per_magnetic_atom": -8.1}, {"order": "spins opposed in half of the Mn–Mn pairs at 7.06 Å and none at 7.19 Å", "energy_meV_per_magnetic_atom": -4.5}, {"order": "parallel spins", "energy_meV_per_magnetic_atom": 0}]}, "ground_state": {"method": "r²SCAN+rVV10", "program": "dft", "energy_above_hull_meV_per_atom": 0}, "notes_on_the_results": {"notes": ["By their coarse meshes of k-points, the list's energies can be several meV off.", "Spins are opposed in half of the Mn–Mn pairs at 7.06 Å and in all at 7.19 Å. The spins form alternating (101) layers, 5.5 Å apart. With its spins parallel, the net moment is 5.00 μB per formula unit, which counts the spin outside the spheres too.", "This is the lowest state found from four collinear starts. The list's distances and energies, per Mn, are from rougher runs with fewer k-points, on the structure relaxed from parallel spins. With the full k-points, and relaxed only where that promised a gain, this state lies 11.6 meV per Mn below parallel spins. Relaxing this order promised next to no gain, so its structure is the one to which the parallel start relaxed."]}}